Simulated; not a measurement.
{"formula": "Er4Pt9Al24", "space_group": "P-1", "property": "surface energy and work function", "of": {"face": "(0 1 0)", "terminations": ["Al, with PtAl2 at 0.23 Å beneath it as cut", "Er, with PtAl at 0.35 Å, Al at 0.54 Å, 2 Al at 0.83 Å, PtAl at 1.16 Å, Al at 1.35 Å, Al at 1.62 Å, PtAl at 1.81 Å, 2 Al at 2.14 Å, Al at 2.43 Å, PtAl at 2.62 Å, Er at 2.97 Å, Al at 3.21 Å and PtAl2 at 3.44 Å beneath it as cut"]}, "method": {"name": "r²SCAN on a slab", "program": "our DFT code", "known_error": "In our r²SCAN tests, work functions were 0.2 eV too low on average and up to 0.7 (37 faces of 16 crystals), and five elements' mean surface energies within 21% of measurement; compounds' are untested."}, "notes": ["The surface stress is rough: in our test on one face of a metal, it went from 0.8 to 1.9 N/m with the mesh and the thickness.", "The cut breaks 16.5 Al–Al (2.66 to 2.93 Å), 13.4 Pt–Al (2.50 to 2.74 Å), 10.3 Er–Al (3.05 to 3.19 Å) and 3.1 Er–Pt (3.26 to 3.30 Å) bonds per nm², for the two new faces together.", "The slab's two sides differ, so its energy and stress are their means, and any pair of numbers is in the order of the terminations.", "The slab is bare and stoichiometric. A learned potential (PET-OMat) chose its cut and starting positions, from which r²SCAN relaxed it, with its middle held. A reconstruction may have been missed, and no other thickness was tried.", "The values leave out spin–orbit coupling.", "The remaining notes are on the crystal's structure and ground state.", "Er is calculated as trivalent, with its 4f electrons held in the core, so their moment and levels are left out. Its PAW file is pslibrary's, regenerated with an added f projector that was set by agreement with VASP.", "The ground state's values with spin–orbit coupling are our DFT code's without it, plus the changes that VASP finds in r²SCAN, since our DFT code can't add it with our PAW files that hold 4f electrons in the core."], "caution": "Some of these results are doubtful; see the notes after them.", "values": {"mean_surface_energy_J_per_m2": 1.76, "work_function_eV": [4.3, 4.06], "mean_tensile_surface_stress_averaged_over_directions_N_per_m": 1.6, "outer_atoms_move_out_from_slab_middle_A": [{"Al": -0.33}, {"Er": -0.21}]}, "structure": {"cell": {"a": 7.473, "b": 7.475, "c": 13.064, "alpha": 79.07, "beta": 84.54, "gamma": 60.12}, "sites": [["Er", "2i", 0.0013, 0.7324, 0.8078], ["Er", "2i", 0.3319, 0.0624, 0.8077], ["Pt", "1a", 0, 0, 0], ["Pt", "2i", 0.0086, 0.1117, 0.6391], ["Pt", "2i", 0.3248, 0.454, 0.6379], ["Pt", "2i", 0.3282, 0.3283, 0.9999], ["Pt", "2i", 0.3332, 0.2044, 0.3609], ["Al", "2i", 0.0006, 0.352, 0.9447], ["Al", "2i", 0.0006, 0.1859, 0.441], ["Al", "2i", 0.0066, 0.5564, 0.3285], ["Al", "2i", 0.1306, 0.8081, 0.1844], ["Al", "2i", 0.3324, 0.6829, 0.9537], ["Al", "2i", 0.3334, 0.1468, 0.559], ["Al", "2i", 0.3323, 0.5209, 0.4388], ["Al", "2i", 0.3337, 0.9822, 0.0553], ["Al", "2i", 0.3345, 0.8829, 0.3287], ["Al", "2i", 0.336, 0.3979, 0.1831], ["Al", "2i", 0.3402, 0.7695, 0.6699], ["Al", "2i", 0.4582, 0.397, 0.8165]], "relaxed_in": "r²SCAN", "starting_structure": "a calculated one from the Materials Project", "slab": {"atoms": 74, "thickness_A": 12.8, "surface_cell": {"a": 7.47, "b": 13.06, "gamma": 95.5}}}, "ground_state": {"method": "r²SCAN", "program": "our DFT code", "energy_above_hull_meV_per_atom": 0, "magnetic_order_without_4f_moments": "none"}, "notes_on_the_results": {"notes": ["Relaxing moves Al atoms by up to 1.6 Å, so the values are of a face that has rearranged, and may no longer end as it was cut.", "Another cut of this face gives 1.75 J/m², as the mean of its two sides.", "Another cut of this face gives 1.82 J/m²."]}, "run_times": {"this_property": ["The learned potential PET-OMat, first guess at the structure, which DFT may not use (37 atoms): 21 s on 4 vCPUs (AMD EPYC).", "The learned potential PET-OMat, screening and relaxations of candidate slabs, 4 runs: from 57 s (at most 112 atoms, 1 face) to 4.9 min (at most 112 atoms, 12 faces) on 16 vCPUs, summing to 9.8 min.", "Our DFT code, r²SCAN relaxation in a fixed cell, 5 runs (cell with vacuum): from 88 s (37 atoms, 25 k-points, 4 steps) to 4.8 min (74 atoms, 15 k-points, 6 steps) on 16 vCPUs (Intel Xeon), summing to 16 min.", "Our DFT code, r²SCAN single point, 8 runs: from 84 s (37 atoms, 440 k-points) to 6.0 min (74 atoms, 40 k-points, cell with vacuum) on 16 vCPUs, summing to 31 min.", "Together these used 15 vCPU-hours.", "These runs were for 5 cuts of its faces together."]}}